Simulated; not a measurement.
{"formula": "KNaTe", "space_group": "Pnma", "property": "point defect", "of": {"defect": "Cr on Na's site"}, "method": {"name": "r²SCAN+rVV10 supercell at one k-point, searched from several starting structures in PBEsol, corrected for its size, and set against HSE06's band edges", "program": "VASP 6.6.1, with our DFT code for the band edges and the permittivity, and pydefect 0.10.1 for the correction", "known_error": "Twenty-nine levels of Ti to Cu, nearly all in tetrahedral semiconductors, were 0.2 eV from measured ones on average, but both in gaps of over 3.5 eV were 0.8 too high; formation energies were 0.5 eV off for Schottky and Frenkel pairs, nearly all in halides, and a like calculation of neutral oxygen vacancies was 0.8 eV off."}, "notes": ["Charges from +3 to −1 were calculated, in a supercell of 48 atoms whose images lie 12.5 Å apart. There, at one k-point, VASP relaxed 26 defect structures with PBEsol, and then, with r²SCAN+rVV10, the best at each charge that the defect held. A relaxation stops, often at its first step in the second functional, once it is predicted to gain under 4 meV more in the first or 8 meV in the second, and that gain is counted. One that runs out of steps may have up to 50 meV left. The size correction (after Kumagai and Oba) uses a static permittivity of 7.4 to 8.1 by axis.", "The band edges are HSE06's, by our DFT code, 2.9 eV apart. Aligned by the mean electrostatic potential, HSE06's valence-band top lies 0.27 eV below r²SCAN+rVV10's, and its conduction-band bottom 0.04 eV below r²SCAN+rVV10's, whose gap is 2.66 eV with the supercell's settings. These values leave out spin–orbit coupling, which narrows the ground state's gap by 0.20 eV. Unless it is said below, a deep level stays put while those edges move, so its depth changes by that edge's shift.", "The remaining notes are on the crystal's structure and ground state.", "The gap in r²SCAN+rVV10 is typically 20 to 30% too narrow, by our tests.", "With spin–orbit coupling a gap in r²SCAN+rVV10 is usually too narrow, so it needn't be nearer the real one than the gap without."], "caution": "Some of these results are doubtful; see the notes after them.", "values": {"stable_charges": null, "transition_levels": null, "formation_energy_with_fermi_level_at_valence_band_top_eV": null, "formation_energy_with_fermi_level_in_mid_gap_eV": null}, "structure": {"cell": {"a": 8.491, "b": 5.106, "c": 9.186}, "sites": [["K", "4c", 0.0113, 0.25, 0.1892], ["Na", "4c", 0.1473, 0.25, 0.5747], ["Te", "4c", 0.2767, 0.25, 0.8952]], "relaxed_in": "r²SCAN+rVV10", "starting_structure": "a measured one from the Crystallography Open Database"}, "ground_state": {"method": "r²SCAN+rVV10", "program": "our DFT code", "energy_above_hull_meV_per_atom": 0, "magnetic_order": "none"}, "notes_on_the_results": {"notes": ["The defect's levels aren't settled, since at a charge of −1 a run didn't finish or didn't settle.", "The study goes on without counting those runs of the defect, so none of the numbers below is settled. As the Fermi level rises through the gap, the defect's charge goes from +2 to +1, then 0. (+2/+1) lies 0.14 eV above the valence-band top and 2.75 eV below the conduction-band bottom. (+1/0) lies 1.14 eV above the valence-band top and 1.75 eV below the conduction-band bottom.", "At a charge of +2, with three unpaired electrons and 88% of the atoms' spin on one Cr, it has 4 Te at 2.72 Å and 3 K at 3.68 to 3.89 Å, where Na had 4 Te at 3.11 to 3.16 Å and 3 K at 3.61 to 3.72 Å. At a charge of +1, with four unpaired electrons and 95% of the atoms' spin on one Cr, it has 4 Te at 2.79 to 2.88 Å and 3 K at 3.63 to 3.81 Å, where Na had 4 Te at 3.11 to 3.16 Å and 3 K at 3.61 to 3.72 Å. At a charge of 0, with five unpaired electrons and 96% of the atoms' spin on one Cr, it has 4 Te at 2.96 to 3.00 Å and 3 K at 3.59 to 3.69 Å, where Na had 4 Te at 3.11 to 3.16 Å and 3 K at 3.61 to 3.72 Å.", "Formation energy, not settled: 0.81 eV with the Fermi level in mid-gap (−0.47 eV at the valence-band top and 0.81 eV at the conduction-band bottom), under the conditions of growth that favour the defect most, with chemical potentials, counted from the elements at 0 K, of 0.00 eV for Cr and −1.34 eV for Na, in equilibrium with elemental Cr, solid K₂Te from the Materials Project and solid KCrTe₂ from OQMD. Where the energy is below zero, the defect would form until it had moved the Fermi level.", "At a charge of +1 the defect can capture an electron from the conduction-band bottom, which frees 1.75 eV. Its luminescence isn't settled, since its levels aren't, so these numbers are only for information. The atoms then move, by 3.4 amu^½ Å in mass-weighted distance, and give 0.43 eV to phonons, so the emission peaks at 1.33 eV. Of that relaxation, 0.21 eV is the correction for the cell's size, mostly for the ions' polarisation beyond it. The motion and its forces are only those within the cell. By the forces that set off that motion, the phonons' mean energy is 16 meV, and so the Huang–Rhys factor is 27. That makes the band 0.19 eV wide at half its height in the cold, and 0.35 eV at 300 K. The two states' parabolas cross 1.0 eV up, which is the classical barrier to capture without light. Any error in HSE06's gap passes into these energies.", "At a charge of −1 at least one starting structure didn't settle, or rearranged the whole cell, and is left out. Where Cr has a partly filled d or f shell, its levels are less sure, since r²SCAN misplaces such a shell. So near the valence-band top, and at so high a charge, (+2/+1) may not lie in the gap at all, given the error of the correction for the cell's size.", "Places off the site weren't searched at a charge of +3, and so small an ion may lie lower at one. Only the nearest neighbours are listed, so longer bonds may be left out.", "The remaining notes are on the crystal's structure and ground state.", "An estimate puts this formula's other structure higher. It rests on a stored DFT result in our DFT code's r²SCAN, shifted by a fit to the scale of our DFT code's r²SCAN+rVV10. Only the shift depends on a structure that a learned potential relaxed."]}, "run_times": {"this_property": ["Our DFT code, r²SCAN single point, 2 runs (12 atoms): 6 s (24 k-points) and 15 s (90 k-points) on 4 vCPUs (Intel Xeon).", "Our DFT code, r²SCAN single point with band energies (12 atoms, 24 k-points, bands at 54 k-points): 7 s on 16 vCPUs (Intel Xeon).", "Our DFT code, r²SCAN single point with band energies, 2 runs (12 atoms, bands at 4 k-points): 9 s (24 k-points) and 12 s (54 k-points) on 4 vCPUs (Intel Xeon).", "Our DFT code, HSE06 single point (12 atoms, 45 k-points): 58 s on 16 vCPUs (Intel Xeon).", "Our DFT code, r²SCAN DFPT Γ-point phonons, permittivity and Born charges with their ground state (12 atoms, 54 k-points, 360-point k-mesh for the field's response in a reduced basis): 7.0 min on 16 vCPUs (Intel Xeon).", "pydefect, finite-size charge corrections, 26 runs: 2 to 3 s each on 4 vCPUs (AMD EPYC), summing to 59 s.", "Its runs, timed or not, include those on the perfect crystal, and any on an element, but not those behind its hull of competing phases."]}}